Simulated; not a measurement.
{"formula": "MgCu5Ge2", "space_group": "P4/mmm", "property": "Bader charges", "method": {"name": "r²SCAN, with Bader's analysis of the density", "program": "our DFT code", "known_error": "In our tests on over 100 crystals, our DFT code's and VASP's mean charges of an element differed by 0.01 e in the median, and by about 0.3 e at most, in perchlorates, where our DFT code's match a calculation with all the electrons."}, "notes": ["Sites are numbered by element in the order of the structure's list, and are given only where an element's atoms differ by 0.05 e or more.", "A Bader charge is not an oxidation state: in a salt it's usually smaller, and in an alloy it also counts how the atoms share the space.", "Our own script averages the atoms' charges, and gives any maximum of the density on a bond between two like atoms of a non-metal or metalloid to those atoms.", "Electrons between the atoms, as in an electride, count as an atom's unless the density has a maximum there."], "structure": {"cell": {"a": 4.059, "c": 6.456}, "sites": [["Mg", "1a", 0, 0, 0], ["Cu", "1d", 0.5, 0.5, 0.5], ["Cu", "4i", 0, 0.5, 0.2679], ["Ge", "1b", 0, 0, 0.5], ["Ge", "1c", 0.5, 0.5, 0]], "relaxed_in": "r²SCAN", "starting_structure": "a calculated one from the Open Quantum Materials Database"}, "values": {"mean_charges_e": {"Mg": 1.61, "Cu": -0.13, "Ge": -0.49}, "charges_of_unlike_sites_e": {"Cu1": 0.09, "Cu2": -0.18, "Ge1": -0.25, "Ge2": -0.73}, "mean_basin_volumes_Å3": {"Mg": 5.3, "Cu": 13.1, "Ge": 17.8}}, "ground_state": {"method": "r²SCAN", "program": "our DFT code", "energy_above_hull_meV_per_atom": 109, "magnetic_order": "none"}, "run_times": {"this_property": ["Our DFT code, r²SCAN single point with Bader charges (8 atoms, 810 k-points): 45 s on 4 vCPUs (Intel Xeon)."]}}